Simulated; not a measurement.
{"formula": "Ag2FeScO4", "space_group": "P-3m1", "property": "altermagnetism and spin splitting", "method": {"name": "r²SCAN+U (U = 2.5 eV on Fe)", "program": "dft", "known_error": "Its classing of a given order agreed with a second analysis for all 137 antiferromagnets in our tests, so it is as sure as the calculated order and structure."}, "notes": ["These values belong to the calculated collinear order, which may well not be the real one, and another order would have others.", "The remaining notes are on the crystal's structure and ground state.", "In our tests on oxides, the gap in r²SCAN with a U missed measured ones by 0.5 eV on average, and was about as often too wide as too narrow.", "r²SCAN+U can choose the wrong magnetic order, or give one to a crystal that really has none."], "caution": "The crystal's structure or ground state is in some doubt; see the notes after the results.", "structure": {"cell": {"a": 3.129, "c": 12.405}, "sites": [["Ag", "2d", "1/3", "2/3", 0.2472], ["Fe", "1a", 0, 0, 0], ["Sc", "1b", 0, 0, 0.5], ["O", "2d", "1/3", "2/3", 0.0793], ["O", "2d", "1/3", "2/3", 0.4149]], "relaxed_in": "r²SCAN+U (U = 2.5 eV on Fe)", "starting_structure": "a calculated one from the Open Quantum Materials Database"}, "values": {"is_altermagnet": false, "largest_spin_moment_within_a_sphere_μB": 4.02}, "ground_state": {"method": "r²SCAN+U", "program": "dft", "energy_above_hull_meV_per_atom": 13, "magnetic_order": "antiferromagnetic"}, "notes_on_the_results": {"notes": ["In the calculated order, spins are opposed in 2/3 of the Fe–Fe pairs at 3.13 Å. The real crystal's pattern can be another.", "It isn't an altermagnet, since a translation takes one spin's atoms to the other's, which makes the two spins' bands the same at every k-point. None of the orders that were searched is one.", "The remaining notes are on the crystal's structure and ground state.", "In its magnetic order, a distortion shifts atoms by up to 0.01 Å, which is averaged out in the structure that is given."]}}